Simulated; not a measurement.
{"formula": "BeSn2F6", "space_group": "C2/c", "property": "band gap", "method": {"name": "HSE06, without phonons or spin–orbit coupling, but for the values that name the coupling", "program": "dft"}, "notes": ["HSE06's band edges were sought on its k-mesh, at points where the ground state's bands lie at or near their edges, and where its own levels pointed to a narrower gap. So a place that symmetry doesn't fix is usually taken from those bands, and is only rough.", "The change that spin–orbit coupling makes to the gap is from HSE06 made self-consistent with it.", "Coordinates of k are in the reciprocal axes of the conventional cell."], "caution": "The crystal's structure or ground state is in some doubt; see the notes after the results.", "values": {"band_gap_eV": 5.25, "gap_type": "indirect", "valence_top_at": "near k = (0.56, 0, −0.33)", "conduction_bottom_at": "near k = (0, 0.7, 0)", "least_direct_gap_eV": 5.36, "least_direct_gap_at": "near k = (0.43, 0.06, −0.36)", "band_gap_with_spin_orbit_eV": 5.22, "least_direct_gap_with_spin_orbit_eV": 5.33}, "structure": {"cell": {"a": 12.368, "b": 6.789, "c": 8.216, "beta": 129.12}, "sites": [["Be", "4e", 0, 0.0843, 0.25], ["Sn", "8f", 0.146, 0.352, 0.7159], ["F", "8f", 0.1006, 0.2225, 0.4418], ["F", "8f", 0.0703, 0.3802, 0.9699], ["F", "8f", 0.0929, 0.0452, 0.7283]], "relaxed_in": "r²SCAN+rVV10", "starting_structure": "a calculated one from the Alexandria database"}, "ground_state": {"method": "r²SCAN+rVV10", "program": "dft", "energy_above_hull_meV_per_atom": 10, "band_gap_eV": 4.5, "band_gap_with_spin_orbit_eV": 4.47, "magnetic_order": "none"}, "notes_on_the_results": {"notes": ["The remaining notes are on the crystal's structure and ground state.", "The crystal's relaxation moved far from the starting structure."], "on_the_method": {"known_error": "In our tests on ten ionic halides to which it gave 4 to 6 eV, HSE06 was 1.1 to 2.6 eV narrower than the measured band gap."}}, "run_times": {"this_property": ["HSE06 single point with band energies, 2 runs (18 atoms): 15 s (16 k-points, bands at 3 k-points) and 22 s (3×3×3 k-mesh, bands at 10 k-points) on 16 vCPUs (Intel Xeon).", "HSE06+SOC single point with band energies (18 atoms, 16 k-points, bands at 3 k-points): 3.0 min on 16 vCPUs (Intel Xeon).", "Together these used 59 vCPU-minutes."]}}